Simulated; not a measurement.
{"formula": "CsMgCl3·6H2O", "space_group": "C2/c", "property": "effective masses", "method": {"name": "r²SCAN without spin–orbit coupling or phonons, as the bare bands' conductivity masses, averaged over each edge's carriers at 300 K", "program": "The DFT code and BoltzTraP2 26.3.1", "known_error": "In our tests against HSE06 with spin–orbit coupling, r²SCAN's mean masses were 8% off for the electrons of 12 semiconductors and 13% off for the holes of nine, which were mostly too light."}, "notes": ["A carrier's mass is the harmonic mean over directions.", "The distance to the next band is the least at one k-point, among the states within 0.1 eV of the edge.", "The remaining notes are on the crystal's structure and ground state.", "The gap in r²SCAN is typically 20 to 30% too narrow, by our tests."], "structure": {"cell": {"a": 9.462, "b": 9.666, "c": 13.523, "beta": 90.35}, "sites": [["Cs", "4e", 0, 0.4818, 0.25], ["Mg", "4a", 0, 0, 0], ["O", "8f", 0.0842, 0.1887, 0.9623], ["O", "8f", 0.0971, 0.0107, 0.137], ["O", "8f", 0.1805, 0.093, 0.4441], ["H", "8f", 0.0519, 0.2814, 0.9793], ["H", "8f", 0.1244, 0.0708, 0.6748], ["H", "8f", 0.1404, 0.1997, 0.9027], ["H", "8f", 0.146, 0.0891, 0.1669], ["H", "8f", 0.1962, 0.1426, 0.3825], ["H", "8f", 0.2262, 0.4295, 0.5298], ["Cl", "4b", 0, 0.5, 0], ["Cl", "8f", 0.2331, 0.2487, 0.7547]], "relaxed_in": "r²SCAN", "starting_structure": "a measured one from the Crystallography Open Database"}, "values": {"electron_mass_mₑ": 0.49, "electron_masses_by_direction_mₑ": {"along b": 0.48, "across that direction": 0.49}, "electron_density_of_states_mass_mₑ": 0.48, "effective_density_of_conduction_states_at_300_K_per_cm3": 8.3e+18, "conduction_bottom_at": "Γ", "distance_to_the_next_conduction_band_eV": 0.79, "hole_mass_mₑ": 2.6, "hole_masses_by_direction_mₑ": {"along b": 2.3, "at 2° from a": 2.4, "at 2° from the normal to the ab plane": 3.4}, "hole_density_of_states_mass_mₑ": 10, "effective_density_of_valence_states_at_300_K_per_cm3": 8.3e+20, "valence_top_at": "Γ", "distance_to_the_next_valence_band_eV": 0.0}, "ground_state": {"method": "r²SCAN", "program": "dft", "energy_above_hull_meV_per_atom": 0, "magnetic_order": "none"}, "notes_on_the_results": {"notes": ["Two bands meet at the valence top.", "The remaining notes are on the crystal's structure and ground state.", "The crystal's relaxation began in space group P1 with 46 atoms in the primitive cell, and ended within 0.03 Å of the higher symmetry of space group C2/c."]}, "run_times": {"this_property": ["r²SCAN single point with band energies, 6 runs (46 atoms, 16 k-points): from 29 s (bands at 50 k-points) to 1.9 min (bands at 320 k-points) on 16 vCPUs (AMD EPYC), summing to 7.2 min.", "BoltzTraP2, band interpolation and Boltzmann transport (46 atoms, 16 bands, 644 irreducible k-points): 29 s on 4 vCPUs (AMD EPYC).", "Together these used 1.9 vCPU-hours."]}}